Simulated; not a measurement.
{"formula": "Sr2CdGe2OS6", "space_group": "P-42_1m", "property": "the gap and the moments in a hybrid functional", "method": {"name": "a hybrid functional, starting from the crystal as relaxed in r²SCAN", "program": "dft", "settings": {"hybrid": "B3LYP"}, "run_in": "B3LYP", "as_run": ["The DFT code calculated the crystal as relaxed in r²SCAN, with no atom moved, in B3LYP, which has 20% exact exchange at every range, with parameters fitted to molecules."], "in_general": "Bands and any moments are made self-consistent in the hybrid from the ground state's magnetic order, with atoms held and without spin–orbit coupling. The less a crystal screens, the more exact exchange it needs. In our tests against 125 nonmagnetic solids' measured gaps, HSE06 was mostly nearer where PBE0 gave under 5 eV, which averaged 0.5 too wide. PBE0 was nearer above. Beyond 6.5 eV both fell short. The DFT code gives the levels and the moments, and our own scripts find the band edges among them."}, "notes": ["The DFT code calculated the crystal as relaxed in r²SCAN, with no atom moved, in B3LYP, which has 20% exact exchange at every range, with parameters fitted to molecules."], "structure": {"cell": {"a": 9.665, "c": 6.24}, "sites": [["Sr", "4e", 0.1558, 0.6558, 0.4875], ["Cd", "2a", 0, 0, 0], ["Ge", "4e", 0.3762, 0.8762, 0.0951], ["O", "2c", 0, 0.5, 0.788], ["S", "4e", 0.3664, 0.8664, 0.7507], ["S", "8f", 0.0623, 0.1848, 0.7345]], "relaxed_in": "r²SCAN", "starting_structure": "a measured one from the Crystallography Open Database"}, "values": {"band_gap_by_B3LYP_in_eV": 3.86}, "notes_on_the_results": {"notes": ["Band gap (B3LYP): 3.86 eV, indirect, from Z to Γ. The least direct gap is 3.93 eV, at Γ. r²SCAN's own gap is 2.90 eV, and its least direct gap is 2.98 eV."]}, "run_times": {"this_calculation": ["B3LYP single point with band energies (24 atoms, 16 k-points, bands at 2 k-points): 2.5 min on 16 vCPUs (AMD EPYC)."]}}